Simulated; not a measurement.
{"series": "Exchange of X in SeX2 with H2O, in the gas", "what_changes": "the ligand X", "about": "These values are gathered from the members' own records, and the series may have further members that aren't given here. A pair of members is compared in the methods that have both. The methods disagree on it if two put it in opposite orders, each by more than any stated margin, and it's otherwise too close to tell if one is within that margin. Signs are counted likewise. A percentage is null where the mean size is within the margin. Agreement between methods doesn't show that they're right.", "quantities": [{"quantity": "the reaction's enthalpy at 298 K, in kJ/mol", "methods_and_checks": ["Single points, in Gaussian bases, on PBE0-D3(BJ) structures, with shared vibrational and spin–orbit terms. CCSD(T) is in a triple-zeta basis, with MP2's correction to quadruple zeta. A member may never have been made. The check that follows covers only the members that are marked as within it. On 30 measured exchange enthalpies (nearly all the mean, per ligand, of replacing all of a centre's halides, methyls or hydrides with HF or water), ωB97M-V is off by a mean of 5 kJ/mol (11%), and passes the marks that were set beforehand."], "members": [{"member": "SeH2 (X = H)", "ωB97M-V": 128.0, "PBE0-D3(BJ)": 131.9, "r²SCAN-D4": 125.2, "ωB97M(2)": 128.4, "CCSD(T)": 133.5}, {"member": "SeMe2 (X = Me)", "ωB97M-V": 46.7, "PBE0-D3(BJ)": 50.9, "r²SCAN-D4": 43.5, "ωB97M(2)": 47.5, "CCSD(T)": 54.2}, {"member": "SeEt2 (X = Et)", "ωB97M-V": 56.3, "PBE0-D3(BJ)": 60.4, "r²SCAN-D4": 53.9, "ωB97M(2)": 57.8, "CCSD(T)": 65.4}, {"member": "Se(SiMe3)2 (X = SiMe3, trimethylsilyl)", "ωB97M-V": 190.2, "PBE0-D3(BJ)": 198.1, "r²SCAN-D4": 189.7, "ωB97M(2)": 191.9, "CCSD(T)": 199.3}, {"member": "SeF2 (X = F)", "ωB97M-V": -14.7, "PBE0-D3(BJ)": -19.3, "r²SCAN-D4": -17.2, "ωB97M(2)": -17.8, "CCSD(T)": -22.6}, {"member": "SeCl2 (X = Cl)", "ωB97M-V": 34.1, "PBE0-D3(BJ)": 38.8, "r²SCAN-D4": 33.4, "ωB97M(2)": 30.8, "CCSD(T)": 34.8}, {"member": "SeBr2 (X = Br)", "ωB97M-V": 59.7, "PBE0-D3(BJ)": 66.8, "r²SCAN-D4": 60.0, "ωB97M(2)": 59.2, "CCSD(T)": 62.5}, {"member": "SeI2 (X = I)", "ωB97M-V": 93.0, "PBE0-D3(BJ)": 101.3, "r²SCAN-D4": 93.1, "ωB97M(2)": 94.7, "CCSD(T)": 99.7}, {"member": "Se(NMe2)2 (X = NMe2, dimethylamido)", "ωB97M-V": 24.6, "PBE0-D3(BJ)": 27.6, "r²SCAN-D4": 22.7, "ωB97M(2)": 27.3, "CCSD(T)": 32.4}, {"member": "Se(NEtMe)2 (X = NEtMe, ethylmethylamido)", "ωB97M-V": 20.9, "PBE0-D3(BJ)": 23.3, "r²SCAN-D4": 17.9, "ωB97M(2)": 23.8, "CCSD(T)": 29.6}, {"member": "Se(NEt2)2 (X = NEt2, diethylamido)", "ωB97M-V": 19.6, "PBE0-D3(BJ)": 19.5, "r²SCAN-D4": 14.8, "ωB97M(2)": 21.6, "CCSD(T)": 28.9}, {"member": "Se(OMe)2 (X = OMe, methoxo)", "ωB97M-V": 13.3, "PBE0-D3(BJ)": 12.5, "r²SCAN-D4": 14.1, "ωB97M(2)": 15.8, "CCSD(T)": 17.1}, {"member": "Se(OEt)2 (X = OEt, ethoxo)", "ωB97M-V": 14.6, "PBE0-D3(BJ)": 14.1, "r²SCAN-D4": 15.5, "ωB97M(2)": 17.8, "CCSD(T)": 19.5}, {"member": "Se(OiPr)2 (X = OiPr, isopropoxo)", "ωB97M-V": 16.5, "PBE0-D3(BJ)": 15.7, "r²SCAN-D4": 16.5, "ωB97M(2)": 19.9, "CCSD(T)": 21.8}, {"member": "Se(OtBu)2 (X = OtBu, tert-butoxo)", "ωB97M-V": 14.2, "PBE0-D3(BJ)": 13.5, "r²SCAN-D4": 14.5, "ωB97M(2)": 17.5, "CCSD(T)": 19.7}], "agreement": {"margin": 4.0, "all methods": {"on_each_member's_sign": {"agree": 15, "disagree": 0}, "on_each_pair's_order": {"agree": 86, "disagree": 0, "too_close_to_tell": 19}}, "PBE0-D3(BJ) against ωB97M-V": {"on_each_member's_sign": {"agree": 15, "disagree": 0}, "on_each_pair's_order": {"agree": 95, "disagree": 0, "too_close_to_tell": 10}, "mean_difference": 2.54, "mean_absolute_difference_as_percent_of_the_mean_size": 7.1, "mean_absolute_difference_in_changes_between_members_as_percent_of_their_mean_size": 7.9}, "r²SCAN-D4 against ωB97M-V": {"on_each_member's_sign": {"agree": 15, "disagree": 0}, "on_each_pair's_order": {"agree": 88, "disagree": 0, "too_close_to_tell": 17}, "mean_difference": -1.29, "mean_absolute_difference_as_percent_of_the_mean_size": 3.2, "mean_absolute_difference_in_changes_between_members_as_percent_of_their_mean_size": 3.7}, "ωB97M(2) against ωB97M-V": {"on_each_member's_sign": {"agree": 15, "disagree": 0}, "on_each_pair's_order": {"agree": 92, "disagree": 0, "too_close_to_tell": 13}, "mean_difference": 1.28, "mean_absolute_difference_as_percent_of_the_mean_size": 4.4, "mean_absolute_difference_in_changes_between_members_as_percent_of_their_mean_size": 4.2}, "CCSD(T) against ωB97M-V": {"on_each_member's_sign": {"agree": 15, "disagree": 0}, "on_each_pair's_order": {"agree": 93, "disagree": 0, "too_close_to_tell": 12}, "mean_difference": 5.25, "mean_absolute_difference_as_percent_of_the_mean_size": 12.7, "mean_absolute_difference_in_changes_between_members_as_percent_of_their_mean_size": 8.2}}}, {"quantity": "the saddle point's enthalpy over the separate reactants at 298 K, in kJ/mol", "methods_and_checks": ["Single points, in Gaussian bases, on PBE0-D3(BJ) structures, with shared vibrational and spin–orbit terms. CCSD(T) is in a triple-zeta basis, with MP2's correction to quadruple zeta. A member may never have been made. The check that follows covers only the members that are marked as within it. A check on 9 measured activation energies (of β-hydride elimination from alkyls of B, Al and Ga, and of the decay of SiH4, Si2H6 and GeH4) missed its marks, as only 5 gave a saddle in PBE0. With ωB97M-V added for such saddles, 9 of the same cases give one, and ωB97M-V is off by a mean of 10 kJ/mol (6.3%), and most on Si2H6, whose saddle lies under its products. Its changes between like molecules are 83% off, and too few are clear for a verdict. Any complex of the two reactants isn't calculated here. Where a Lewis acid meets a base such as NH3 or H2O, the barrier from their complex can be higher by 100 kJ/mol or more."], "members": [{"member": "SeH2 (X = H)", "ωB97M-V": 367.7, "PBE0-D3(BJ)": 354.6, "r²SCAN-D4": 344.6, "ωB97M(2)": 373.8, "CCSD(T)": 379.0}, {"member": "SeMe2 (X = Me)", "ωB97M-V": 349.0, "PBE0-D3(BJ)": 333.9, "r²SCAN-D4": 315.8, "ωB97M(2)": 354.5, "CCSD(T)": 357.2}, {"member": "SeEt2 (X = Et)", "ωB97M-V": 356.0, "PBE0-D3(BJ)": 338.7, "r²SCAN-D4": 319.5, "ωB97M(2)": 360.1, "CCSD(T)": 363.0}, {"member": "Se(SiMe3)2 (X = SiMe3, trimethylsilyl)", "ωB97M-V": 400.1, "PBE0-D3(BJ)": 380.3, "r²SCAN-D4": 364.2, "ωB97M(2)": 402.5, "CCSD(T)": 401.8}, {"member": "SeF2 (X = F)", "ωB97M-V": 106.4, "PBE0-D3(BJ)": 95.9, "r²SCAN-D4": 82.1, "ωB97M(2)": 109.6, "CCSD(T)": 111.8}, {"member": "SeCl2 (X = Cl)", "ωB97M-V": 84.4, "PBE0-D3(BJ)": 73.0, "r²SCAN-D4": 61.8, "ωB97M(2)": 86.2, "CCSD(T)": 92.2}, {"member": "SeBr2 (X = Br)", "ωB97M-V": 96.0, "PBE0-D3(BJ)": 85.0, "r²SCAN-D4": 73.2, "ωB97M(2)": 96.0, "CCSD(T)": 100.8}, {"member": "SeI2 (X = I)", "ωB97M-V": 127.4, "PBE0-D3(BJ)": 116.1, "r²SCAN-D4": 103.8, "ωB97M(2)": 127.0, "CCSD(T)": 133.4}, {"member": "Se(NMe2)2 (X = NMe2, dimethylamido)", "note": "PBE0-D3(BJ) gave no saddle here that could be followed down to both sides, so for this barrier the structures and vibrations of the saddle and the reactants are ωB97M-V's.", "ωB97M-V": 154.4, "PBE0-D3(BJ)": 133.1, "r²SCAN-D4": 109.1, "ωB97M(2)": 145.4, "CCSD(T)": 148.1}, {"member": "Se(NEtMe)2 (X = NEtMe, ethylmethylamido)", "ωB97M-V": 123.8, "PBE0-D3(BJ)": 111.2, "r²SCAN-D4": 90.0, "ωB97M(2)": 122.8, "CCSD(T)": 125.7}, {"member": "Se(NEt2)2 (X = NEt2, diethylamido)", "ωB97M-V": 125.3, "PBE0-D3(BJ)": 110.4, "r²SCAN-D4": 90.1, "ωB97M(2)": 123.6, "CCSD(T)": 127.4}, {"member": "Se(OMe)2 (X = OMe, methoxo)", "ωB97M-V": 114.5, "PBE0-D3(BJ)": 105.9, "r²SCAN-D4": 92.9, "ωB97M(2)": 117.2, "CCSD(T)": 121.3}, {"member": "Se(OEt)2 (X = OEt, ethoxo)", "ωB97M-V": 119.3, "PBE0-D3(BJ)": 111.2, "r²SCAN-D4": 98.9, "ωB97M(2)": 122.8, "CCSD(T)": 126.2}, {"member": "Se(OiPr)2 (X = OiPr, isopropoxo)", "ωB97M-V": 118.9, "PBE0-D3(BJ)": 111.7, "r²SCAN-D4": 99.1, "ωB97M(2)": 122.4, "CCSD(T)": 126.0}, {"member": "Se(OtBu)2 (X = OtBu, tert-butoxo)", "ωB97M-V": 132.3, "PBE0-D3(BJ)": 125.2, "r²SCAN-D4": 112.4, "ωB97M(2)": 135.6, "CCSD(T)": 138.9}], "agreement": {"margin": 4.0, "all methods": {"on_each_member's_sign": {"agree": 15, "disagree": 0}, "on_each_pair's_order": {"agree": 93, "disagree": 4, "too_close_to_tell": 8}}, "PBE0-D3(BJ) against ωB97M-V": {"on_each_member's_sign": {"agree": 15, "disagree": 0}, "on_each_pair's_order": {"agree": 97, "disagree": 0, "too_close_to_tell": 8}, "mean_difference": -12.6, "mean_absolute_difference_as_percent_of_the_mean_size": 6.8, "mean_absolute_difference_in_changes_between_members_as_percent_of_their_mean_size": 4.3}, "r²SCAN-D4 against ωB97M-V": {"on_each_member's_sign": {"agree": 15, "disagree": 0}, "on_each_pair's_order": {"agree": 93, "disagree": 4, "too_close_to_tell": 8}, "mean_difference": -27.9, "mean_absolute_difference_as_percent_of_the_mean_size": 15.1, "mean_absolute_difference_in_changes_between_members_as_percent_of_their_mean_size": 7.6}, "ωB97M(2) against ωB97M-V": {"on_each_member's_sign": {"agree": 15, "disagree": 0}, "on_each_pair's_order": {"agree": 97, "disagree": 0, "too_close_to_tell": 8}, "mean_difference": 1.6, "mean_absolute_difference_as_percent_of_the_mean_size": 1.7, "mean_absolute_difference_in_changes_between_members_as_percent_of_their_mean_size": 3.3}, "CCSD(T) against ωB97M-V": {"on_each_member's_sign": {"agree": 15, "disagree": 0}, "on_each_pair's_order": {"agree": 97, "disagree": 0, "too_close_to_tell": 8}, "mean_difference": 5.15, "mean_absolute_difference_as_percent_of_the_mean_size": 3.2, "mean_absolute_difference_in_changes_between_members_as_percent_of_their_mean_size": 3.6}}}]}